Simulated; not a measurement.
{"formula": "Ba4Ag2N", "space_group": "P2_1/m", "property": "electric field gradients and quadrupole couplings", "method": {"name": "r²SCAN", "program": "dft", "known_error": "In our tests on 74 crystals, none a known magnet or with a U, 83 quadrupole couplings lay typically 10% from the measured ones, but small ones can be far off, and in four salts with nearly degenerate d orbitals Fe's Mössbauer splittings were mostly 1.6 to 3 times too large."}, "notes": ["The gradients are for atoms at rest. Vzz is the tensor's principal value of largest size. A coupling is the size of eQVzz/h, for the isotope's tabulated quadrupole moment Q (Stone, IAEA, INDC(NDS)-0833, 2021). A site's number counts its element's sites in the structure's order.", "The gradients are those of the magnetic state, whose order, uneven filling of the orbitals or slight distortion can give a site a gradient or an asymmetry that the structure's symmetry forbids. Where it makes a site's atoms differ, the largest is given. An NQR line leaves out the hyperfine field of that order, which would split it."], "caution": "The crystal's structure or ground state is in some doubt; see the notes after the results.", "values": {"sites": {"Ba1": {"Vzz_1e21_V_per_m2": -19.7, "asymmetry": 0.03, "isotope": "137Ba", "quadrupole_coupling_size_MHz": 112, "highest_NQR_line_MHz": 56.1}, "Ba2": {"Vzz_1e21_V_per_m2": -20.3, "asymmetry": 0.15, "isotope": "137Ba", "quadrupole_coupling_size_MHz": 116, "highest_NQR_line_MHz": 58.1}, "Ba3": {"Vzz_1e21_V_per_m2": -10.4, "asymmetry": 0.27, "isotope": "137Ba", "quadrupole_coupling_size_MHz": 59.2, "highest_NQR_line_MHz": 29.9}, "Ag1": {"Vzz_1e21_V_per_m2": -6.11, "asymmetry": 0.35}, "Ag2": {"Vzz_1e21_V_per_m2": -3.86, "asymmetry": 0.33}, "N": {"Vzz_1e21_V_per_m2": -0.23, "asymmetry": 0.07, "Vzz_axis": "at 87° to its shortest bond (to Ba)", "isotope": "14N", "quadrupole_coupling_size_MHz": 0.116, "highest_NQR_line_MHz": 0.089}}}, "structure": {"cell": {"a": 7.866, "b": 7.935, "c": 9.445, "beta": 107.34}, "sites": [["Ba", "2e", 0.0727, 0.25, 0.3653], ["Ba", "2e", 0.0906, 0.25, 0.9274], ["Ba", "4f", 0.4717, 0.0124, 0.25], ["Ag", "2e", 0.7173, 0.25, 0.0547], ["Ag", "2e", 0.7518, 0.25, 0.5615], ["N", "2e", 0.2614, 0.25, 0.1949]], "relaxed_in": "r²SCAN", "starting_structure": "a calculated one from the Alexandria database"}, "ground_state": {"method": "r²SCAN", "program": "dft", "energy_above_hull_meV_per_atom": 69, "magnetic_order": "ferromagnetic", "kind_of_order_is_decided_in_this_method": false}, "notes_on_the_results": {"notes": ["By Löwdin's projections, N's p orbital along the axis of Vzz holds 1.38 electrons, and the two across it 1.37 each on average. These counts move charge from anions to cations, so they compare only between sites with like neighbours, and to about 0.03 electron. In our tests an imbalance of under 0.2 electron followed the gradient poorly.", "At Ba1, Ba2, Ba3, Ag1 and Ag2, a coarser mesh of k-points may change the gradient by up to a quarter, or by 0.04 × 10²¹ V/m² where it is small.", "The remaining notes are on the crystal's structure and ground state.", "The magnetic order is undecided, since no order with opposed spins was tried. DFT often gives a metal weak moments that the real one lacks, so this one's may not be real."]}, "run_times": {"this_property": ["r²SCAN single point with electric field gradients, 2 runs (14 atoms, spin-polarised): 59 s (160 k-points) and 2.5 min (336 k-points) on 16 vCPUs (AMD EPYC).", "r²SCAN single point (14 atoms, 160 k-points, spin-polarised): 71 s on 16 vCPUs (AMD EPYC).", "Together these used 74 vCPU-minutes."]}}